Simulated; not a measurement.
{"formula": "Gd3Ga5O12", "space_group": "Ia-3d", "property": "sound speeds, the Debye temperature, and rough estimates of the thermal conductivity", "method": {"name": "Christoffel's equation for sound, starting from the crystal as relaxed in optB86b-vdW", "program": "VASP 6.6.1", "run_in": "optB86b-vdW", "by_quantity": ["Debye temperature, longitudinal speed of sound, transverse speed of sound: optB86b-vdW, from the elastic constants"], "in_general": "The elastic constants, from strained cells in the ground state's own method, give the speeds and the Debye temperature. Cahill's model gives the conductivity of a glass, and Slack's formula a rough one for the crystal, with no scattering calculated and the anharmonicity guessed from Poisson's ratio. In our test on 51 measured crystals, with r²SCAN's elastic constants, Slack's was typically off by a factor of 2.6, either way. The ground state's own program gives the stresses. Our own scripts fit the elastic constants to them, and apply the published formulas."}, "structure": {"cell": {"a": 12.426}, "sites": [["Gd", "24c", 0.125, 0, 0.25], ["Ga", "16a", 0, 0, 0], ["Ga", "24d", 0.375, 0, 0.25], ["O", "96h", 0.0281, 0.0552, 0.6496]], "relaxed_in": "optB86b-vdW", "starting_structure": "a measured one from the Crystallography Open Database"}, "values": {"longitudinal_sound_speed_of_a_polycrystal_in_km/s": 6.18, "shear_sound_speed_of_a_polycrystal_in_km/s": 3.37, "Debye_mean_of_the_sound_speeds_in_km/s": 3.75, "highest_sound_speed_in_any_direction_in_km/s": 6.23, "lowest_sound_speed_in_any_direction_in_km/s": 3.28, "acoustic_impedance_of_a_polycrystal_in_MRayl": 43.3, "Debye_temperature_from_the_elastic_constants_in_K": 488, "least_lattice_thermal_conductivity_at_300_K_by_Cahill's_model_in_W/(m_K)": 1.15, "lattice_thermal_conductivity_at_300_K_by_Slack's_formula_in_W/(m_K)": 2.6}, "notes_on_the_results": {"notes": ["Sound, from the elastic constants by VASP's optB86b-vdW: in a polycrystal 6.18 km/s lengthwise and 3.37 in shear, from a bulk modulus of 162 GPa, a shear modulus of 79.4 GPa and a density of 7.01 g/cm³. Its acoustic impedance is 43.3 MRayl.", "The three waves' speeds in km/s are 6.12, 3.42 and 3.42 along a. Over all directions they range from 3.28 to 6.23.", "Debye temperature: 488 K, from a mean speed of 3.75 km/s, which is over the single crystal's directions and weights the slowest waves most.", "Cahill's model gives 1.15 W/(m K) at 300 K for the conductivity that its lattice would have as a glass, which is roughly the least that it could have.", "Slack's formula gives 2.6 W/(m K) at 300 K, for 80 atoms in the primitive cell and a Grüneisen parameter of 1.71, which is only guessed from Poisson's ratio, 0.29. No scattering of phonons was calculated."]}, "run_times": {"this_calculation": ["The learned potential PET-OMat, finite-difference Hessian to precondition DFT's relaxation, 5 runs (80 atoms): 16 to 28 s each on 4 vCPUs (Intel Xeon), summing to 2.1 min.", "VASP, optB86b-vdW relaxation in a fixed cell for the elastic constants, 5 runs (80 atoms, 3×3×3 k-mesh, spin-polarised): from 59 min (2 steps) to 2.3 h (3 steps) on 32 vCPUs, summing to 9.3 h.", "Together these used 298 vCPU-hours."]}}